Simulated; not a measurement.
{"formula": "Y3Co4Si4", "space_group": "Immm", "property": "electric field gradients and quadrupole couplings", "method": {"name": "r²SCAN", "program": "dft", "known_error": "In our tests on 74 crystals, none a known magnet or with a U, 83 quadrupole couplings lay typically 10% from the measured ones, but small ones can be far off, and in four salts with nearly degenerate d orbitals Fe's Mössbauer splittings were mostly 1.6 to 3 times too large."}, "notes": ["The gradients are for atoms at rest. Vzz is the tensor's principal value of largest size. A coupling is the size of eQVzz/h, for the isotope's tabulated quadrupole moment Q (Stone, IAEA, INDC(NDS)-0833, 2021). A site's number counts its element's sites in the structure's order.", "The gradients are those of the magnetic state, whose order, uneven filling of the orbitals or slight distortion can give a site a gradient or an asymmetry that the structure's symmetry forbids. Where it makes a site's atoms differ, the largest is given. An NQR line leaves out the hyperfine field of that order, which would split it.", "The remaining notes are on the crystal's structure and ground state.", "r²SCAN puts the magnetic metals Cr, Fe and Co too low in energy beside many of their compounds, so one that has been made can seem unstable, most of all where that element is among its competing phases.", "r²SCAN can give a metal moments that are too large, or that the real one lacks, and can choose the wrong order."], "caution": "Some of these results are doubtful; see the notes after them.", "structure": {"cell": {"a": 3.869, "b": 3.949, "c": 23.449}, "sites": [["Y", "2a", 0, 0, 0], ["Y", "4j", 0.5, 0, 0.3519], ["Co", "4i", 0, 0, 0.25], ["Co", "4j", 0.5, 0, 0.0999], ["Si", "4i", 0, 0, 0.4491], ["Si", "4j", 0.5, 0, 0.1993]], "relaxed_in": "r²SCAN", "starting_structure": "a calculated one from the Alexandria database"}, "values": {"sites": {"Y1": {"Vzz_1e21_V_per_m2": 1.95, "asymmetry": 0.06}, "Y2": {"Vzz_1e21_V_per_m2": -1.73, "asymmetry": 1.0}, "Co1": {"Vzz_1e21_V_per_m2": -2.53, "asymmetry": 0.27, "Vzz_axis": "along c", "isotope": "59Co", "quadrupole_coupling_size_MHz": 25.7, "highest_NQR_line_MHz": 5.46}, "Co2": {"Vzz_1e21_V_per_m2": 9.84, "asymmetry": 0.06, "Vzz_axis": "along a", "isotope": "59Co", "quadrupole_coupling_size_MHz": 99.9, "highest_NQR_line_MHz": 21.4}, "Si1": {"Vzz_1e21_V_per_m2": -2.95, "asymmetry": 0.09}, "Si2": {"Vzz_1e21_V_per_m2": -0.99, "asymmetry": 0.17}}}, "ground_state": {"method": "r²SCAN", "program": "dft", "energy_above_hull_meV_per_atom": 72, "magnetic_order": "ferromagnetic"}, "notes_on_the_results": {"notes": ["By Löwdin's projections, Co1's d orbitals hold 8.02 electrons, and dxy + dx²−y² − (dxz + dyz)/2 − dz² is −0.22, with z along the axis of Vzz; Co2's d orbitals hold 7.93 electrons, and dxy + dx²−y² − (dxz + dyz)/2 − dz² is +0.10, with z along the axis of Vzz. These counts move charge from anions to cations, so they compare only between sites with like neighbours, and to about 0.03 electron. A positive imbalance makes Vzz more positive, but uneven p orbitals, which aren't counted, often outweigh it.", "At Y1, Y2, Si1 and Si2, a coarser mesh of k-points may change the gradient by up to a quarter, or by 0.04 × 10²¹ V/m² where it is small.", "Where the asymmetry is near 1, Vzz's sign and axis say little."]}, "run_times": {"this_property": ["r²SCAN single point with electric field gradients, 6 runs (11 atoms, spin-polarised): from 37 s (640 k-points) to 2.6 min (1,152 k-points) on 16 vCPUs (AMD EPYC), summing to 10 min.", "r²SCAN single point, 2 runs (11 atoms, 640 k-points, spin-polarised): 50 to 94 s each on 16 vCPUs (AMD EPYC).", "Together these used 3.4 vCPU-hours."]}}